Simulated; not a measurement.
{"formula": "Cu2Br3Cl", "space_group": "C2/m", "property": "relaxed structure and formation energy", "method": {"name": "r²SCAN+rVV10", "program": "dft", "known_error": "On crystals of molecules or chains in our tests, it missed measured formation enthalpies by 0.07 eV per atom and volumes by 3% on average. Its competing phases and elements may have used any of our builds. Put on one zero, their energies agreed within 0.13 meV per atom in nine of ten, but about one magnetic run in fifty ended in another state."}, "notes": ["The hull is built from a list of measured and predicted phases of these elements, in the same method. Most of those were relaxed by a learned potential and then loosely by DFT, which in a few left the potential's cell as it was.", "In our tests the cohesive energies of 22 transition metals missed by 0.4 eV per atom on average, and a compound carries its elements' errors in proportion.", "A label such as Cu1 counts that element's sites, in the structure's order.", "The formation energy is relative to fcc Cu, solid Br₂ and Cl₂ molecules.", "Our list of phases has no other structure of this formula, so none was compared.", "Its gap is called direct or indirect in the zone of the magnetic cell, which is twice as large as the crystal's primitive cell and folds its bands.", "Without a U, the gap in r²SCAN+rVV10 of a compound with moments on an open d shell can be several times too narrow.", "r²SCAN+rVV10 can choose the wrong magnetic order, or give one to a crystal that really has none."], "values": {"formation_energy_eV_per_atom": -0.509, "energy_above_hull_meV_per_atom": 8, "cohesive_energy_eV_per_atom": 2.85, "band_gap_eV": 0.24, "gap_is_direct": false, "least_direct_gap_eV": 0.82, "density_g_per_cm3": 4.65, "volume_Å3_per_atom": 23.95, "magnetic_order": "antiferromagnetic", "kind_of_order_is_decided_in_this_method": true, "net_moment_μB_per_formula_unit": 0.0, "dimensions_of_bonding": 1, "is_polar": false, "nearest_neighbours_Å": {"Cu–Cl": 2.3, "Cu–Br": 2.41}, "neighbours": {"Cu1": "5 Br (4 at 2.41 and 1 at 3.17 Å) and 1 Cl at 2.94 Å", "Cu2": "2 Cl at 2.30 Å and 4 Br (2 at 2.43, 1 at 3.02 and 1 at 3.03 Å) [CuCl₂Br₄ octahedron, uneven bonds, angles 86 to 97°]", "Br1": "3 Cu (2 at 2.43 and 1 at 3.03 Å, the nearest two 91° apart)", "Br2": "3 Cu (2 at 2.41 and 1 at 3.17 Å, the nearest two 92° apart)", "Br3": "3 Cu (2 at 2.41 and 1 at 3.02 Å, the nearest two 91° apart)", "Cl": "3 Cu (2 at 2.30 and 1 at 2.94 Å, the nearest two 97° apart)"}, "shortest_distances_of_other_pairs_Å": {"Cu–Cu": 3.46}, "lowest_mixture_of_other_formulas": [{"formula": "CuBr2", "space_group": "C2/m", "share_of_atoms": 0.75, "formation_energy_eV_per_atom": -0.422, "structure_is_from": "the Materials Project"}, {"formula": "CuCl2", "space_group": "C2/m", "share_of_atoms": 0.25, "formation_energy_eV_per_atom": -0.804, "structure_is_from": "the Materials Project"}], "energy_above_that_mixture_meV_per_atom": 8}, "structure": {"cell": {"a": 18.532, "b": 3.456, "c": 11.925, "beta": 131.18}, "sites": [["Cu", "4i", 0.1217, 0, 0.3674], ["Cu", "4i", 0.3765, 0, 0.1236], ["Br", "4i", 0.1827, 0, 0.8113], ["Br", "4i", 0.3216, 0, 0.6984], ["Br", "4i", 0.4323, 0, 0.5613], ["Cl", "4i", 0.0697, 0, 0.9324]], "relaxed_in": "r²SCAN+rVV10", "before_relaxation": {"source": "a calculated one from the Alexandria database", "space_group": "C2/m", "cell": {"a": 18.787, "b": 3.453, "c": 12.635, "beta": 123.49}, "sites": [["Cu", "4i", 0.1207, 0, 0.3638], ["Cu", "4i", 0.375, 0, 0.1275], ["Br", "4i", 0.1917, 0, 0.8193], ["Br", "4i", 0.3174, 0, 0.6943], ["Br", "4i", 0.437, 0, 0.5715], ["Cl", "4i", 0.066, 0, 0.918]]}}, "notes_on_the_results": {"notes": ["DFT reaches this structure both by itself and after a learned potential has taken the relaxation's first steps. No distortion of lower symmetry was looked for, except any that an order of spins or orbitals brings, so the crystal may be unstable against one.", "Through its 5 Br and 1 Cl, Cu1 shares edges with 6 Cu. Through its 4 Br and 2 Cl, Cu2 shares edges with 6 Cu.", "The strongest bonds, judged by their lengths, form chains, and the shortest contact between those is Cu–Br at 3.17 Å."]}, "run_times": {"relaxation_and_ground_state": ["The learned potential PET-MAD, first guess at the structure, which DFT may not use (12 atoms): 22 s on 4 vCPUs (AMD EPYC).", "r²SCAN+rVV10 single point, 3 runs (12 atoms): from 12 s to 19 s (both of those: 40 k-points, spin-polarised) on 4 vCPUs, summing to 45 s.", "r²SCAN+rVV10 single point, 35 runs (spin-polarised): from 5 s (12 atoms, 96 k-points, light settings) to 27 s (24 atoms, 48 k-points, light settings) on 16 vCPUs, summing to 8.0 min.", "r²SCAN+rVV10 relaxation, 8 runs (spin-polarised): from 6 s (12 atoms, 81 k-points, 2 steps) to 55 s (24 atoms, 72 k-points, 5 steps) on 16 vCPUs, summing to 3.5 min.", "r²SCAN+rVV10 single point with band energies, 2 runs (24 atoms, 72 k-points, spin-polarised): 19 s (bands at 31 k-points) and 81 s (bands at 98 k-points) on 16 vCPUs.", "Together these used 3.6 vCPU-hours."]}}